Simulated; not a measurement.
{"property": "how strain changes a point defect's energies", "host": "bcc Ta", "formula": "Ta", "defect": "Y on a site of Ta", "symbol": "Y_Ta", "method": "Plane-wave PAW DFT in our DFT code, in a supercell of 128 sites with 6×6×6 k-points, Methfessel–Paxton smearing of 0.2 eV and the defect's own symmetry, at 0 K and without vibrations, dispersion or spin–orbit coupling. It started on that site and was rattled and relaxed, and no other site was searched. PBEsol relaxed the atoms to 0.005 eV/Å without strain, and to 0.01 at each strain of the series. r²SCAN and RPBE each moved the atoms again, without strain. Each method has its own lattice and elastic constants, and its cutoff's middle is 390 eV in PBEsol, 450 eV in r²SCAN and 390 eV in RPBE. Each relaxed cell was searched for lower electronic states of that symmetry. A strained one starts from the unstrained structure and magnetic order, so another form may come lower under strain. Dipoles come from the stress less the perfect supercell's, averaged over the defect's own symmetry.", "known_error": "On about 4×4×4 k-points the main method (PBEsol, or RPBE in Fe, Co and Ni) missed 63 measured volumes of solutes and vacancies in elemental metals by just over 25% of their mean size on average, with every clear sign right, which narrowly fails a mark that was set beforehand. It was worst in iron and for both vacancies that were checked, whose contractions came out about twice the measured ones. No compound was checked. The series' departures from straight lines depend on the k-mesh, and are unsure.", "definitions": "Strain and stress are positive in tension. The conventional cell's a lies along x and its b in the plane of x and y, and tensors are listed as xx, yy, zz, yz, xz and xy. The elastic dipole is minus the formation energy's slope in the strain, with the atoms' chemical potentials fixed. The relaxation volume is that energy's slope in the pressure, where 1 Å³ is 6.24 meV/GPa. It's the crystal's change of volume at a fixed number of sites. An atom's listed neighbours are only its nearest, and may leave out bonds that are over about a tenth longer. Under biaxial strain the crystal is a film on the named plane with a free face, and under uniaxial stress a bar along the named direction with free sides, both by linear elasticity.", "notes": [], "host_crystal": {"space_group": "Im-3m", "a_b_c_Å": {"PBEsol": [3.281, 3.281, 3.281], "r²SCAN": [3.304, 3.304, 3.304], "RPBE": [3.339, 3.339, 3.339]}, "volume_per_atom_Å3": {"PBEsol": 17.65, "r²SCAN": 18.04, "RPBE": 18.61}, "bulk_modulus_GPa": {"PBEsol": 206, "r²SCAN": 201, "RPBE": 186}, "elastic_constants_in_PBEsol_GPa": {"C11": 286, "C12": 166, "C44": 77}}, "structure_in_PBEsol": {"point_group_within_0.04_Å": "m-3m", "in_words": "One Y has 8 Ta at 2.95 Å, and lies on a site of Ta, which in the perfect crystal has 8 neighbours at a mean 2.84 Å.", "nearest_atoms_Å": ["Y 0.00 0.00 0.00", "Ta 1.70 1.70 -1.70", "Ta -1.70 -1.70 1.70", "Ta -1.70 -1.70 -1.70", "Ta -1.70 1.70 -1.70", "Ta 1.70 1.70 1.70", "Ta 1.70 -1.70 -1.70", "Ta 1.70 -1.70 1.70", "Ta -1.70 1.70 1.70"]}, "Bader_charges_and_volumes_in_PBEsol": "Y +0.97 e and 14.9 Å³", "elastic_dipole_eV": {"PBEsol": [9.8, 9.8, 9.8, 0.0, 0.0, 0.0], "r²SCAN": [10.6, 10.6, 10.6, 0.0, 0.0, 0.0], "RPBE": [10.4, 10.4, 10.4, 0.0, 0.0, 0.0]}, "relaxation_volume_Å3": {"PBEsol": 7.6, "r²SCAN": 8.5, "RPBE": 8.9}, "slopes_of_the_formation_energy": {"meV_per_%_of_biaxial_strain": {"(1 1 0)": {"PBEsol": -94, "r²SCAN": -102, "RPBE": -103}}, "meV_per_%_of_strain_under_uniaxial_stress": {"[1 0 0]": {"PBEsol": -26, "r²SCAN": -27, "RPBE": -25}}}, "agreement_of_the_methods": "Each of the defect's volumes and slopes has 3 methods. Of the 3 that aren't close to zero, they agree on every sign, and their range is a median 9% of the largest size. With PBEsol in VASP at 600 eV, on the same lattice, elastic constants and k-points, the relaxation volume of the defect is 7.6 Å³ against 7.6, which differs by 0% of the host's volume per atom. Its dipole's components change by up to 0.0 eV and its principal values by 0.0, of at most 9.8.", "series_in_PBEsol": {"hydrostatic_pressure": {"volume_change_%": [-1.5, 0.0, 1.5], "pressure_GPa": [3.18, 0.0, -3.0], "defect": {"change_in_formation_energy_meV": [145, 0, -149], "mean_distance_from_Y_to_its_8_nearest_Ta_Å": [2.924, 2.947, 2.972]}}, "biaxial_strain_on_(1 1 0)": {"strain_%": [-2.0, -1.0, 0.0, 1.0, 2.0], "stress_GPa": [-6.45, -3.11, 0.0, 2.81, 5.25], "volume_change_per_unit_strain": 0.96, "defect": {"change_in_formation_energy_meV": [169, 89, 0, -99, -206], "mean_distance_from_Y_to_its_8_nearest_Ta_Å": [2.92, 2.933, 2.947, 2.963, 2.979]}}, "uniaxial_stress_along_[1 0 0]": {"strain_%": [-1.0, 0.0, 1.0], "stress_GPa": [-1.66, 0.0, 1.61], "volume_change_per_unit_strain": 0.26, "defect": {"change_in_formation_energy_meV": [25, 0, -27], "mean_distance_from_Y_to_its_8_nearest_Ta_Å": [2.944, 2.947, 2.952]}}}, "run_times": ["PBEsol relaxation, in our DFT code (128 atoms): 194 s on 32 vCPUs (Intel Xeon).", "PBEsol relaxation and search for lower states of the perfect supercell, in our DFT code (128 atoms): 123 s on 32 vCPUs (AMD EPYC).", "PBEsol relaxation and search for lower states, in our DFT code (128 atoms): 1,465 s on 32 vCPUs (AMD EPYC 9755).", "PBEsol relaxations and searches for lower states under strain of the perfect supercell, in our DFT code, 3 runs (128 atoms): 315 to 1,614 s each on 32 vCPUs (AMD EPYC).", "PBEsol relaxations and searches for lower states under strain, in our DFT code, 3 runs (128 atoms): 1,637 to 4,938 s each on 32 vCPUs (Intel Xeon).", "PBEsol relaxations and searches for lower states under strain, in our DFT code, in which at least one calculation stopped for want of memory (128 atoms): 6,040 s on 32 vCPUs (Intel Xeon).", "r²SCAN relaxation and search for lower states of the perfect supercell, in our DFT code (128 atoms): 304 s on 32 vCPUs (AMD EPYC).", "r²SCAN relaxation and search for lower states, in our DFT code (128 atoms): 1,528 s on 32 vCPUs (AMD EPYC).", "RPBE relaxation and search for lower states of the perfect supercell, in our DFT code (128 atoms): 116 s on 32 vCPUs (AMD EPYC).", "RPBE relaxation and search for lower states, in our DFT code (128 atoms): 839 s on 32 vCPUs (AMD EPYC)."]}